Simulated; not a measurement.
{"material": "amorphous Si₃₉Se₅₀Te₁₁", "nominal_atomic_percent": {"Se": 50.0, "Si": 39.0, "Te": 11.0}, "how_its_cells_were_made": "A learned potential (a NEP) cooled 6 melts of about 100 atoms (starting temperature 1200 K) at 0.7 K/ps, under 0.3 GPa, and another, PET-MAD, annealed them. VASP, in r²SCAN+rVV10 without spin, then relaxed each glass's atoms and volume at 0 K. The melts were cooled under a load, which was chosen to bring six trial glasses near their measured densities. So fast a quench leaves more disorder than a real glass has, and the composition may really crystallise or unmix.", "cell": "Number 6 of 6. One cell's values scatter about the glass's.", "atoms_in_the_cell": {"Se": 50, "Si": 39, "Te": 11}, "structure": {"method": "A learned potential's quench, last relaxed in r²SCAN+rVV10 by our DFT code.", "cubic_cell_side_angstrom": 14.527, "positions_angstrom": {"Se": [[11.61, 8.38, 9.25], [1.72, 0.41, 4.33], [9.73, 5.7, 10.36], [13.85, 11.35, 9.01], [11.71, 3.19, 11.69], [0.56, 7.93, 7.58], [8.9, 3.3, 6.85], [4.3, 1.07, 1.64], [9.85, 12.37, 2.42], [11.42, 8.38, 1.34], [12.82, 12.11, 5.06], [8.03, 7.94, 2.42], [12.53, 3.94, 6.03], [12.33, 10.07, 12.73], [5.19, 2.33, 13.07], [6.89, 4.63, 4.0], [2.46, 12.53, 0.74], [12.49, 6.84, 12.53], [2.29, 0.49, 7.88], [3.21, 13.96, 12.16], [10.77, 9.31, 4.68], [5.3, 1.93, 9.54], [5.24, 4.78, 7.1], [2.85, 6.96, 12.48], [2.53, 5.93, 9.25], [13.62, 13.1, 1.89], [9.63, 0.5, 9.41], [13.57, 5.24, 9.5], [8.82, 1.69, 3.27], [11.15, 0.37, 5.78], [9.71, 12.65, 12.17], [4.83, 12.81, 3.65], [13.39, 0.52, 8.81], [4.13, 10.3, 12.72], [4.93, 7.46, 4.56], [8.9, 7.86, 13.08], [1.71, 3.83, 6.18], [5.22, 6.11, 0.95], [6.19, 12.84, 0.04], [4.78, 1.8, 5.34], [0.87, 1.23, 0.24], [5.06, 8.59, 8.34], [8.34, 10.17, 9.4], [13.51, 2.48, 2.88], [2.59, 3.78, 2.69], [6.11, 5.82, 10.67], [4.76, 9.8, 1.84], [7.99, 6.89, 7.52], [10.57, 5.08, 3.05], [11.33, 0.79, 0.46]], "Si": [[9.04, 12.11, 6.17], [3.39, 3.57, 12.34], [3.43, 8.77, 3.39], [10.48, 12.99, 10.01], [7.23, 9.06, 7.72], [12.68, 9.93, 5.79], [8.63, 3.9, 2.71], [11.44, 4.35, 9.7], [10.66, 11.63, 4.47], [3.88, 5.48, 11.04], [2.31, 5.14, 13.79], [6.28, 6.54, 2.92], [5.0, 0.67, 11.41], [9.86, 6.74, 1.66], [5.95, 6.48, 8.47], [3.17, 10.41, 0.3], [1.87, 7.5, 2.23], [3.04, 5.63, 1.4], [11.34, 1.01, 7.99], [11.11, 8.34, 13.58], [13.07, 7.0, 8.17], [13.45, 0.79, 1.34], [4.9, 12.46, 12.69], [9.42, 5.78, 14.09], [9.96, 11.4, 8.3], [9.11, 1.4, 5.55], [0.16, 8.71, 5.43], [3.95, 0.39, 3.77], [2.58, 1.7, 5.99], [4.48, 13.34, 1.45], [0.71, 3.14, 1.52], [11.68, 12.19, 13.29], [11.53, 13.08, 0.98], [12.06, 10.25, 8.05], [3.09, 2.22, 9.12], [12.83, 13.15, 10.0], [3.16, 4.22, 7.89], [11.06, 3.27, 7.64], [10.86, 5.24, 12.31]], "Te": [[11.59, 6.3, 6.25], [14.46, 6.87, 3.71], [7.19, 10.43, 5.63], [7.49, 14.1, 6.17], [13.69, 13.42, 12.35], [1.55, 2.37, 11.1], [6.49, 13.22, 10.89], [14.4, 4.93, 14.5], [1.06, 9.04, 0.39], [8.07, 3.77, 0.22], [2.13, 10.27, 4.98]]}}, "density": {"method": "The volume that VASP's r²SCAN+rVV10 gave after the learned potential's quench.", "known_error": "It was about 4% under the measured density in 32 chalcogenide glasses and films.", "g_per_cm3": 3.49}, "thermal_conductivity": {"method": "Calculated by the harmonic theory of Allen and Feldman, in r²SCAN+rVV10 without spin, by our plane-wave PAW DFT code. That relaxed the cell's atoms again at its volume, to 0.003 eV/Å, and found its force constants by perturbation theory, at 300 eV and Γ. They were interpolated to 4×4×4 wavevectors, with the long-ranged forces of the Born charges. A mode's diffusivity sums its couplings to the others by the heat flux, and we gave that sum's delta function a Gaussian's standard deviation of 0.51 meV, which is four spacings of the lower half of the modes. The modes have Bose–Einstein statistics, and the structure is frozen at every temperature. Anharmonicity, the long free paths of sound waves, any electrons' heat and a film's interfaces are left out.", "known_error": "It usually reads low, and it failed its check on changes. For about 35 chalcogenide glasses and films at room temperature, it gave a median of about 0.75 of the measured value, and 0.6 to 1.15 for eight in ten. Most bulk selenides read about 0.7, as did Ge₂Sb₂Te₅, the best-measured film, while one laboratory's films and two Te-rich glasses mostly read high. It followed the changes among bulk Ge–Ga–Se glasses, but among like tellurides it did worse than assuming none. Other temperatures are unchecked, and many such glasses soften or crystallise below 600 K.", "at_300_k_w_per_m_k": 0.168, "along_x_y_and_z_at_300_k_w_per_m_k": [0.113, 0.197, 0.194], "by_temperature_w_per_m_k": {"100 K": 0.134, "150 K": 0.149, "200 K": 0.158, "250 K": 0.164, "300 K": 0.168, "400 K": 0.172, "500 K": 0.174, "600 K": 0.176}}, "dielectric_response": {"method": "Perturbation theory in r²SCAN+rVV10 by our DFT code, on one shifted k-point, with the ions' part from the harmonic modes at Γ. One soft mode can dominate that part in a cell.", "known_error": "These weren't checked against measurements, and defect levels in a quenched cell's gap can inflate them. In 99 chalcogenide cells the electronic constant was a median 6% above that of a method in VASP, and the static one 9%.", "electronic_dielectric_constant": 5.51, "static_dielectric_constant": 6.84, "mean_born_charges_e": {"Se": -1.22, "Si": 1.78, "Te": -0.74}}, "run_times": ["r²SCAN+rVV10 relaxation, perturbation theory with a field and Allen–Feldman sums in our DFT code (100 atoms): 804 s on 16 vCPUs (AMD EPYC)."]}